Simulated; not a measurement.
{"formula": "BaBiSe2F", "space_group": "P4/nmm", "property": "spin–orbit splittings at the band edges", "method": {"name": "r²SCAN with spin–orbit coupling", "program": "dft", "known_error": "In our tests on 11 semiconductors with no atom heavier than tellurium, r²SCAN's split-off energies were typically 5% under the measured ones (in Carrier and Wei, arXiv:cond-mat/0403409), while its gaps are usually too narrow, and its spin splittings have had only one test against measurement (Sakano et al., arXiv:1205.3005)."}, "notes": ["The bands, and so the gap, were made self-consistent with spin–orbit coupling, with no atom moved.", "The crystal has an inversion, which with time reversal keeps every level twofold, so no band's spins are split.", "Coordinates of k are in the reciprocal axes of the conventional cell.", "The remaining notes are on the crystal's structure and ground state.", "The ground state's two gaps alone don't show whether spin–orbit coupling has inverted the bands.", "Without spin–orbit coupling, the gap in r²SCAN+rVV10 of a compound of Pb, Bi or Po can be far wider than the real one, as it is in PbTe and Bi₂Te₃.", "With spin–orbit coupling a gap in r²SCAN+rVV10 is usually too narrow, unless the bands are inverted, so it needn't be nearer the real one than the gap without."], "caution": "Some of these results are doubtful; see the notes after them.", "values": {"r²SCAN_gap_without_the_coupling_eV": 0.88, "r²SCAN_gap_with_the_coupling_eV": 0.41, "valence_top_at": "near k = (0.46, 0, 0)", "conduction_bottom_at": "near k = (0.47, 0, 0)", "valence_spin_splitting_meV": 0, "valence_spin_splitting_coefficient_α_eV_Å": 0, "conduction_spin_splitting_meV": 0, "conduction_spin_splitting_coefficient_α_eV_Å": 0}, "structure": {"origin_choice": 2, "cell": {"a": 4.263, "c": 14.737}, "sites": [["Ba", "2c", 0.25, 0.25, 0.1048], ["Bi", "2c", 0.25, 0.25, 0.6254], ["Se", "2c", 0.25, 0.25, 0.3952], ["Se", "2c", 0.25, 0.25, 0.8023], ["F", "2a", 0.75, 0.25, 0]], "relaxed_in": "r²SCAN+rVV10", "starting_structure": "a calculated one, made by putting other elements into a structure from the Materials Project or the Crystallography Open Database and relaxing it with the learned potential PET-OMat"}, "ground_state": {"method": "r²SCAN+rVV10", "program": "dft", "energy_above_hull_meV_per_atom": 26, "magnetic_order": "none"}, "notes_on_the_results": {"notes": ["In so narrow a gap the coupling may have inverted the bands, which this calculation doesn't check.", "Without the coupling, neither edge is a threefold level that lies clear of the other bands, so no split-off energy is given."]}, "run_times": {"this_property": ["r²SCAN single point, 2 runs (10 atoms): 9 s (32 k-points) and 13 s (144 k-points) on 4 vCPUs (AMD EPYC).", "r²SCAN single point with band energies (10 atoms, 100 k-points, bands at 78 k-points): 11 s on 16 vCPUs (AMD EPYC).", "r²SCAN single point with band energies, 5 runs (10 atoms, 100 k-points): from 10 s (bands at 10 k-points) to 14 s (bands at 17 k-points) on 4 vCPUs (AMD EPYC), summing to 62 s.", "r²SCAN+SOC single point with band energies (10 atoms, 64 k-points, with a search for the band edges over many further k-points): 18 s on 16 vCPUs (AMD EPYC).", "Together these used 13 vCPU-minutes."]}}